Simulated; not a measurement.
{"formula": "Cd2ZnTe2Se", "space_group": "Cmc2_1", "property": "point defect", "of": {"defect": "N on Te's site"}, "method": {"name": "DD-RSH-CAM supercell at one k-point, with the atoms held where r²SCAN+rVV10 left them after a search in PBEsol, and corrected for its size", "program": "VASP 6.6.1, with our DFT code for the band gap and the permittivities, and pydefect 0.10.1 for the correction", "known_error": "Four deep acceptors' levels were 0.4 to 1.2 eV deeper than measured."}, "notes": ["Charges from +1 to −1 were calculated, in a supercell of 48 atoms whose images lie 10.4 Å apart. There, at one mean-value k-point, away from Γ, VASP relaxed eight defect structures with PBEsol, and then, with r²SCAN+rVV10, the best at each charge that the defect held. A relaxation stops, often at its first step in the second functional, once it is predicted to gain under 4 meV more in the first or 8 meV in the second, and that gain is counted. One that runs out of steps may have up to 50 meV left. The size correction (after Kumagai and Oba) uses a static permittivity of 10.0 to 10.5 by axis.", "Only the nearest neighbours are listed, so longer bonds may be left out.", "A shallow level's depth isn't the hybrid's own, since the model takes its mass and permittivity from the study in r²SCAN.", "The remaining notes are on the crystal's structure and ground state.", "The gap in r²SCAN+rVV10 is typically 20 to 30% too narrow, by our tests.", "With spin–orbit coupling a gap in r²SCAN+rVV10 is usually too narrow, so it needn't be nearer the real one than the gap without."], "caution": "Some of these results are doubtful; see the notes after them.", "values": {"host_band_gap_eV": 2.2, "stable_charges": [0, -1], "transition_levels": [{"charges": "0/-1", "above_valence_band_eV": 0.06, "below_conduction_band_eV": 2.14, "kind": "shallow acceptor"}]}, "structure": {"cell": {"a": 13.283, "b": 7.594, "c": 7.158}, "sites": [["Cd", "8b", 0.1564, 0.1779, 0], ["Zn", "4a", 0, 0.3558, 0.4768], ["Te", "8b", 0.1562, 0.1794, 0.6063], ["Se", "4a", 0, 0.3562, 0.1321]], "relaxed_in": "r²SCAN+rVV10", "starting_structure": "a calculated one from the Alexandria database"}, "ground_state": {"method": "r²SCAN+rVV10", "program": "our DFT code", "energy_above_hull_meV_per_atom": 30, "magnetic_order": "none"}, "notes_on_the_results": {"notes": ["VASP then ran DD-RSH-CAM on two of the defect's structures and on the perfect cell, with the atoms held. Those are the states that were stable in r²SCAN or might become so, and the hybrid hasn't tested any other charge. The valence-band top is the perfect cell's highest level, moved by r²SCAN's step from its k-point to the true top, and the gap of 2.2 eV is DD-RSH-CAM's by our DFT code. These values leave out spin–orbit coupling, which narrows the ground state's gap by 0.20 eV. DD-RSH-CAM's share of exact exchange falls from 100% at short range to 14% at long range, which is the inverse of the crystal's electronic permittivity, and is half way between at 0.4 Å.", "As the Fermi level rises through the gap, the defect's charge goes from 0 to −1. (0/−1) is shallow: no deeper state of its hole was found, and a hydrogen-like model with a calculated band mass of 0.47 free-electron masses binds it by roughly 0.061 eV. No positive state was found to be stable in the gap.", "Counting from the valence-band top, the study from r²SCAN+rVV10's energies, in HSE06's gap of 1.7 eV, has (0/−1) shallow, about 0.061 eV from the valence-band top by a hydrogen-like model.", "At a charge of −1, it has 1 Zn at 1.95 Å and 3 Cd at 2.21 Å, where Te had 1 Zn at 2.64 Å and 3 Cd at 2.82 Å.", "In DD-RSH-CAM some of the charge is in a band at a charge of 0, so that state is left out.", "These further numbers aren't settled. A state at a charge of 0 isn't counted, since some of the charge is in a band. If it is counted, then by DD-RSH-CAM's own states, at 0 and −1, (0/−1) lies 0.21 eV above the valence-band top. The energy of so spread a hole depends on the cell. At its one k-point, the perfect crystal's highest filled level lies 0.21 eV below the valence-band top, and the hole gains up to 0.23 eV by exchange with itself."]}, "run_times": {"this_property": ["Our DFT code, r²SCAN DFPT permittivity and Born charges with their ground state (12 atoms, 72 k-points, 6×6×6 k-mesh for the density and further k-points of its own for the field's response): 8.9 min on 4 vCPUs (Intel Xeon 6975P-C).", "Our DFT code, RPA@r²SCAN dielectric matrix at one q-point with its ground state (12 atoms, 2 k-points, 1,506 empty bands, 150 eV screening cutoff): 56 s on 16 vCPUs (AMD EPYC).", "Our DFT code, DD-RSH-CAM single point (12 atoms, 48 k-points): 4.2 min on 16 vCPUs (AMD EPYC).", "Our DFT code, r²SCAN single point, 2 runs (12 atoms): 11 s (36 k-points) and 20 s (120 k-points) on 4 vCPUs (AMD EPYC 9R45).", "Our DFT code, r²SCAN single point with band energies, 3 runs (12 atoms): from 31 s (64 k-points, bands at 4 k-points) to 43 s (36 k-points, bands at 51 k-points) on 4 vCPUs (Intel Xeon), summing to 1.9 min.", "Our DFT code, HSE06 single point (12 atoms, 48 k-points): 3.2 min on 16 vCPUs (AMD EPYC).", "Our DFT code, r²SCAN DFPT Γ-point phonons, permittivity and Born charges with their ground state (12 atoms, 72 k-points, 6×6×6 k-mesh for the density and further k-points of its own for the field's response): 3.8 min on 16 vCPUs (Intel Xeon).", "pydefect, finite-size charge corrections, 9 runs: 2 s each on 4 vCPUs (Intel Xeon), summing to 18 s.", "Its runs, timed or not, include those on the perfect crystal, and the semilocal search for the defect's structures."]}}